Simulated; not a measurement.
{"formula": "NiI2", "space_group": "R-3m", "property": "the electronic and static permittivities, Born charges and optical vibrations at Γ", "method": {"name": "a repeat of the dielectric response, starting from the crystal as relaxed in r²SCAN+U+rVV10 (U = 2.4 eV on Ni)", "program": "VASP 6.6.1", "the_first_calculation_was_run_in": "r²SCAN+U+rVV10, with HSE06's ε∞", "as_run": ["The repeat took the electronic permittivity from our DFT code, so it doesn't test that."], "by_quantity": ["static permittivity: r²SCAN+U+rVV10, with HSE06's ε∞; with our DFT code's ε∞"], "the_first_calculation_in_general": "Perturbation theory gives the electronic permittivity and, except in most magnets, the Born charges. Where it can't take the ground state's functional, another stands in. Harmonic vibrations give the ions' part. Against measurements, r²SCAN's electronic permittivity was typically 5% off (HSE06's 2%), at worst 31% high or 66% low, and the top frequency 3%. Across 120 crystals, r²SCAN's static permittivity was typically 4% off below 20, and 21% above. Our DFT code gives the electrons' response and force constants. A repeat uses VASP. Our own scripts take slopes where runs give only forces or Berry phases, impose symmetry and sum rules, find the modes, and apply Gonze and Lee's formulas."}, "notes": ["The repeat took the electronic permittivity from our DFT code, so it doesn't test that."], "values": {"static_permittivity": "7.1 (with our DFT code's ε∞)", "lowest_optical_vibration_at_Γ_in_cm⁻¹": 77, "highest_vibration_at_Γ_without_the_longitudinal_shift_in_cm⁻¹": 185, "highest_vibration_at_Γ_with_the_longitudinal_shift_in_cm⁻¹": 191}, "structure": {"cell": {"a": 3.948, "c": 19.915}, "sites": [["Ni", "3a", 0, 0, 0], ["I", "6c", 0, 0, 0.2555]], "relaxed_in": "r²SCAN+U+rVV10 (U = 2.4 eV on Ni)", "starting_structure": "a calculated one from the Materials Project"}, "notes_on_the_results": {"notes": ["VASP calculated the Born charges from Berry phases, and the vibrations at Γ from displacements, in r²SCAN+U+rVV10, for the crystal as our DFT code relaxed it, in its magnetic order.", "Born charges in e, as means over directions: Ni +1.73 (principal values +0.95, +2.12 and +2.12), I −0.87 (principal values −1.06, −1.06 and −0.47).", "Optical vibrations at Γ, without the longitudinal shift, in cm⁻¹: 77 (×2), 128, 152* (×2), 185*. Those marked * are infrared-active. The lowest one's kinetic energy is 100% I, and the highest one's 81% Ni and 19% I. With our DFT code's electronic permittivity, the highest frequency with the field of a long polar wave is 191 cm⁻¹.", "With our DFT code's electronic part, whose mean is 5.51, VASP's charges and vibrations give a static permittivity of 8.24 in the plane of a and b and 4.82 along c, with a mean of 7.10. The polar vibrations' mean frequency, weighted by what each adds and taken over inverse squares, is 154 cm⁻¹."]}, "run_times": {"this_calculation": ["VASP, r²SCAN+U+rVV10 forces in one displaced cell for Γ phonons, 3 runs (6 atoms, 100 k-points, spin-polarised): 3.8 to 9.3 min each on 16 vCPUs, summing to 21 min.", "VASP, r²SCAN+U+rVV10 single point with Berry-phase polarisation, 4 runs (6 atoms, 8×8×8 k-mesh, spin-polarised): 7.0 to 28 min each on 16 vCPUs, summing to 68 min.", "Together these used 24 vCPU-hours."]}}